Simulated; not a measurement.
{"formula": "LaMgZn2", "space_group": "Fm-3m", "property": "orbital make-up of the electronic states", "method": {"name": "r²SCAN, with Löwdin's projections of the states", "program": "our DFT code", "known_error": "In our tests on 61 crystals, our DFT code and VASP agreed within 0.05 eV on a centre and 1 point on a share nine times in ten, but another choice of orbitals often changes a share by 10 to 60% of itself, and typically moves a centre by 0.1 eV, or by 0.3 for an early metal's d and 0.7 for a metal's p."}, "notes": ["Our DFT code projects the states on free atoms' orbitals, made orthogonal by Löwdin's method, and our own script averages over energy, so counts and shares are approximate.", "A shell's centre is the mean energy of the middle 80% of its filled states, over all its element's atoms, and its marks are the means around their 10% and 90% points. Its count includes its share of the bonds, so a formally empty shell has one too.", "In our tests against measurement (in arXiv:1505.05245 and arXiv:2007.11150), r²SCAN put the d states of Zn and Cd 1.6 to 3.2 eV too high.", "Energies are from the Fermi level, and states are counted down to −12 eV, or −17 for La 5d and Zn 3d. A shell may have gaps between its marks, so its centre is a mean and needn't be a level. Weight in a distant band can pull a mark far out, and the centre too.", "Densities of states are of both spins, and are converged to about 5%, except beside narrow peaks and in dips. Those at the Fermi level are averaged over about 0.1 eV, so beside a steep edge they take in its tail.", "The d shell of La is wide enough to take in part of the neighbours' states, so its weight in the filled states and at the Fermi level can be too high.", "The f shell of La is empty in the free atom, so its count is mixed in from other states, and its weight in the filled states and at the Fermi level depends much on the projection."], "caution": "Some of these results are doubtful; see the notes after them.", "structure": {"cell": {"a": 7.062}, "sites": [["La", "4a", 0, 0, 0], ["Mg", "4b", 0.5, 0.5, 0.5], ["Zn", "8c", 0.25, 0.25, 0.25]], "relaxed_in": "r²SCAN", "starting_structure": "a calculated one from the Alexandria database"}, "values": {"filled_shells": {"La 5d": {"electrons_per_atom": 3.5, "centre_eV": -2.02, "lower_mark_eV": -4.7, "upper_mark_eV": -0.6}, "La 4f": {"electrons_per_atom": 0.2, "centre_eV": -1.06, "lower_mark_eV": -4.5, "upper_mark_eV": -0.1}, "Zn 3d": {"electrons_per_atom": 9.9, "centre_eV": -7.43, "lower_mark_eV": -7.5, "upper_mark_eV": -7.3}}, "states_at_the_fermi_level_per_eV_per_atom": 0.39, "mean_states_per_eV_per_atom_in_ranges_from_the_fermi_level": {"−1.5 to 0 eV": 0.54, "−0.3 to 0 eV": 0.38, "0 to 0.3 eV": 0.47, "0 to 1.5 eV": 0.49}, "shares_at_the_fermi_level_percent": {"La 5d": 45, "La 4f": 8, "Zn 3d": 1, "the rest": 46}, "states_at_the_fermi_level_per_eV_per_atom_of_its_element": {"La 5d": 0.7, "La 4f": 0.13, "Zn 3d": 0.007}}, "ground_state": {"method": "r²SCAN", "program": "our DFT code", "energy_above_hull_meV_per_atom": 0, "magnetic_order": "none"}, "notes_on_the_results": {"notes": ["Within 1.5 eV of the Fermi level the density of states, per eV and atom and averaged over about 0.1 eV, is highest (1.14) at −1.00 eV. It stays above half of that from −1.23 to −0.78 eV. Within 1.5 eV of the Fermi level it is lowest (0.29) at +0.55 eV.", "The rest of the states lies in shells that aren't named, such as most elements' outer s, or in no orbital, as between the atoms. At the Fermi level it is so large that the named shells are a poor description. Most metals' empty p shells aren't projected on, so their neighbours' counts and shares take in part of that weight."]}, "run_times": {"this_property": ["Our DFT code, r²SCAN single point with density of states (4 atoms, 9×9×9 k-mesh, 16×16×16 k-mesh for the density of states): 11 s on 4 vCPUs (AMD EPYC)."]}}